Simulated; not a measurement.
{"formula": "Sr2NiZn7", "space_group": "P-4m2", "property": "electric field gradients and quadrupole couplings", "method": {"name": "r²SCAN", "program": "our DFT code", "known_error": "In our tests on 74 crystals, 83 quadrupole couplings of various elements lay typically 10% from the measured ones, and within 25% four times in five, though small ones can be far off."}, "notes": ["The gradients are for atoms at rest. Vzz is the tensor's principal value of largest size. A coupling is the size of eQVzz/h, for the isotope's tabulated quadrupole moment Q (Stone, IAEA, INDC(NDS)-0833, 2021). A site's number counts its element's sites in the structure's order.", "The gradient at Ni is less sure than the known error says. In our repeats of gradients over 0.3 × 10²¹ V/m² that passed our other checks, our DFT code's and VASP's sizes differed by over a quarter at 17 of 48 sites of Ni and 12 of 44 of Ir, against 4% of all others."], "caution": "Some of these results are doubtful; see the notes after them.", "structure": {"cell": {"a": 4.32, "c": 10.406}, "sites": [["Sr", "2g", 0, 0.5, 0.2418], ["Ni", "1a", 0, 0, 0], ["Zn", "1b", 0.5, 0.5, 0], ["Zn", "1c", 0.5, 0.5, 0.5], ["Zn", "1d", 0, 0, 0.5], ["Zn", "2g", 0, 0.5, 0.631], ["Zn", "2g", 0, 0.5, 0.8848]], "relaxed_in": "r²SCAN", "starting_structure": "a calculated one from the Alexandria database"}, "values": {"sites": {"Sr": {"Vzz_1e21_V_per_m2": -0.24, "asymmetry": 0.86, "isotope": "87Sr", "quadrupole_coupling_size_MHz": 1.77, "highest_NQR_line_MHz": 0.277}, "Ni": {"Vzz_1e21_V_per_m2": 0.39, "asymmetry": 0.0, "isotope": "61Ni", "quadrupole_coupling_size_MHz": 1.54, "highest_NQR_line_MHz": 0.772}, "Zn1": {"Vzz_1e21_V_per_m2": 1.91, "asymmetry": 0.0, "Vzz_axis": "along c", "isotope": "67Zn", "quadrupole_coupling_size_MHz": 5.64, "highest_NQR_line_MHz": 1.69}, "Zn2": {"Vzz_1e21_V_per_m2": -0.48, "asymmetry": 0.0, "Vzz_axis": "along c", "isotope": "67Zn", "quadrupole_coupling_size_MHz": 1.41, "highest_NQR_line_MHz": 0.422}, "Zn3": {"Vzz_1e21_V_per_m2": -0.97, "asymmetry": 0.0, "Vzz_axis": "along c", "isotope": "67Zn", "quadrupole_coupling_size_MHz": 2.85, "highest_NQR_line_MHz": 0.854}, "Zn4": {"Vzz_1e21_V_per_m2": 0.51, "asymmetry": 0.38, "Vzz_axis": "along c (towards a neighbouring Zn)", "isotope": "67Zn", "quadrupole_coupling_size_MHz": 1.51, "highest_NQR_line_MHz": 0.442}, "Zn5": {"Vzz_1e21_V_per_m2": -0.77, "asymmetry": 0.11, "Vzz_axis": "at right angles to c", "isotope": "67Zn", "quadrupole_coupling_size_MHz": 2.28, "highest_NQR_line_MHz": 0.683}}}, "ground_state": {"method": "r²SCAN", "program": "our DFT code", "energy_above_hull_meV_per_atom": 65, "magnetic_order": "none"}, "notes_on_the_results": {"notes": ["At Zn2, a coarser mesh of k-points changes the gradient by 11%.", "At Zn3, a coarser mesh of k-points changes the gradient by 6%.", "At Zn4, a coarser mesh of k-points changes the gradient by 9%.", "At Sr and Ni, a coarser mesh of k-points may change the gradient by up to a quarter, or by 0.04 × 10²¹ V/m² where it is small.", "Where the asymmetry is near 1, Vzz's sign and axis say little."]}, "run_times": {"this_property": ["Our DFT code, r²SCAN single point with electric field gradients (10 atoms, 2,000 k-points): 29 s on 16 vCPUs (AMD EPYC).", "Our DFT code, r²SCAN single point with electric field gradients (10 atoms, 968 k-points): 53 s on 4 vCPUs (AMD EPYC).", "Together these used 11 vCPU-minutes."]}}